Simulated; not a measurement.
{"property": "adsorption energy", "adsorbate": "O2", "adsorbate_name": "oxygen", "adsorbate_formula": "O2", "surface": "TiN(111), with a full layer of O in the places of the next N, and H on one O in three", "series": ["Adsorption of light diatomic gases on TiN(111), with a full layer of O in the places of the next N, and H on one O in three, changing the molecule", "Adsorption of oxidants on TiN(111), with a full layer of O in the places of the next N, and H on one O in three, changing the oxidant", "Adsorption of O2 on the metals, nitrides and oxides that meet in selective deposition, changing the surface", "Adsorption of O2 on TiN(111), changing how the surface is ended"], "definition": "The energy of the slab with one adsorbate, less those of the relaxed clean slab and the free adsorbate, so that a negative one means binding. It has no zero-point, thermal or spin–orbit term.", "method": "Plane-wave PAW DFT, with a dipole correction and Gaussian smearing of 0.2 eV, extrapolated to none. r²SCAN+rVV10 relaxed the slabs at a cutoff of 570 eV with a shifted 2×2 mesh, and their energies are single points with a shifted 3×3 mesh. rev-vdW-DF2, vdW-DF2 and RPBE each relaxed the lowest structure and its references again, with no search of its own (so a looser form may be lower in it) and with the slab scaled to its own lattice, at 510 eV (570 for vdW-DF2). The free adsorbate is in a box, at Γ with 0.01 eV of smearing. The DFT code's cutoffs are the middle of a smooth edge, and its single points have its search for lower electronic states. The slab's runs have no spin, and that with the adsorbate was tested for a magnetic state.", "slab": "The slab was cut from the bulk crystal, with 7 atomic layers, of which 4 are Ti. The lowest 3 are held at the bulk's places. A held layer of O covers its back. Its cell has 48 Ti, 36 N, 24 O and 4 H, and one adsorbate on one side, which is 1.08 per nm².", "search": "The learned potential PET-MAD with D3 and another learned potential proposed poses from 208 starts and 24 further moves. DFT took a few steps in 12 trials, and went on to relax 3. The search was for the whole molecule, and didn't look for its reactions, whose products may lie much lower. Starts were put in contact, so a barrier may lie between the gas and a structure here.", "known_errors": "This sort of face wasn't checked against measurements. On others r²SCAN+rVV10 mostly bound small adsorbates too strongly, with mean errors of 23% for atoms, radicals and CO on bare metals, 31% for other molecules there and 41% on bare conducting compounds. Against the RPA on its own structures, on Cu, Ru, Mo and TiN, r²SCAN+rVV10 bound molecules more strongly by 0.42 eV on average (44%, in 38 cases), and atoms and radicals by 0.45 eV (12%, in 17). rev-vdW-DF2 did so by 21% and 13%. In 70 random cases, two searches that were at least as thorough as this one differed by over 0.05 eV in five (by up to 1.2 eV, or about 50%), and in a sixth only one of them found a minimum with the molecule whole. So a lower structure is missed in a few per cent or more. In 25 cases, 1.3 to 2 times the area moved the energy by 0.02 eV on average (1%), and 0.19 at most. On ten metallic faces two more held layers moved CO's and O's energies by 0.06 eV on average (2%), and by 0.13 at most.", "notes": ["The full, ordered layer is an idealised ending."], "adsorption_energy_eV": {"r²SCAN+rVV10": -2.37, "rev-vdW-DF2": -2.24, "vdW-DF2": -3.13, "RPBE": -2.15}, "agreement": "The 4 functionals agree on the sign. They span 0.98 eV, or 41% of r²SCAN+rVV10's value.", "lower_product_from_another_start": {"about": "So in r²SCAN+rVV10 the whole adsorbate is at best metastable. The barrier to this wasn't calculated and may be high, and other products may lie lower.", "binding": "It has become HO2 (with H from the slab, bonded to the surface's Ti). Within the slab 3 Ti–N and 1 O–H bonds opened.", "energy_from_the_same_zero_eV": {"r²SCAN+rVV10": -2.66, "rev-vdW-DF2": -2.48, "vdW-DF2": -3.39, "RPBE": -2.33}}, "in_r²SCAN+rVV10": {"geometry": {"about": "A bond here is a distance within 0.4 Å of the sum of two covalent radii, or 0.3 Å with H.", "binding": "2 of its O are each bonded to 1 Ti of the surface. Within the slab 3 Ti–N bonds opened.", "bonds_to_the_surface": {"adsorbate O to surface Ti (which had 3 N and 3 O among its neighbours)": {"ang": [1.81, 1.84], "bond_index_ICOBI": [1.05, 0.9]}}, "height_of_its_lowest_O_over_the_outermost_O_ang": 2.54, "its_most_changed_bonds_free_and_adsorbed_ang": {"O–O": [[1.205, 1.454]]}, "largest_move_in_the_slab_but_for_H_ang": {"Ti": 1.95}, "shortest_distance_to_its_periodic_images_ang": 8.89}, "parts_of_the_energy_eV": {"straining_the_slab": 3.25, "straining_the_adsorbate": 1.42, "joining_the_two_in_those_shapes": -7.04}, "rVV10's_term_within_the_whole_eV": 0.01, "bader_charges_e": {"net_on_the_adsorbate's_atoms": -1.04, "at_its_closest_bonds_before_and_after": {"adsorbate O": [0.0, -0.51], "surface Ti (which had 3 N and 3 O among its neighbours)": [1.99, 2.21]}}, "dipole_of_the_free_adsorbate_debye": 0.0, "work_function_clean_and_covered_eV": [3.53, 4.69], "d_band_centre_of_the_clean_site_from_the_fermi_level_eV": {"Ti": 0.75}, "moments_muB": {"free_adsorbate": 2.0, "clean_slab": 0.0, "slab_with_the_adsorbate": 0.0, "of_which_on_the_adsorbate_by_hirshfeld": 0.0}, "vibrations": {"about": "Harmonic and unscaled. The slab is fixed but for atoms bonded to the adsorbate (unless 6.5 or more times as heavy as their partner), so some modes are partly the slab's. The zero-point change is with all of it fixed. The adsorbed list has only modes with over 12% of their kinetic energy on the adsorbate. Modes against the surface are rough, and those under 100 cm⁻¹ aren't listed.", "free_per_cm": [1627], "adsorbed_per_cm": [959, 697, 613, 293, 193, 153, 110], "change_of_zero_point_energy_on_adsorption_eV": 0.05}, "structure": {"about": "In Å, from the slab's nearest atom, with z along the outward normal.", "cell_ang": [[10.347, 0.0, 0.0], [-5.174, 8.961, 0.0], [0.0, 0.0, 27.0]], "adsorbate": ["O 0.34 0.58 1.68", "O -0.39 -0.68 1.66"], "nearest_atoms_of_the_slab": ["Ti 0.00 0.00 0.00", "H -1.27 -2.20 0.11", "O -1.00 -1.73 -0.69", "O 1.67 -0.20 -0.83", "O -1.01 1.34 -0.83", "H 1.65 2.86 0.16", "O 1.62 2.80 -0.80", "O 1.61 -3.17 -0.94", "O -3.55 -0.19 -0.94", "Ti 2.46 1.24 -1.98", "N -1.87 -0.19 -3.17", "N 0.77 -1.71 -3.17", "N 0.79 1.36 -3.17"]}}, "as_the_other_functionals_relaxed_it": {"rev-vdW-DF2": {"lattice_longer_by_percent": 0.1, "bond_from_its_O_to_Ti_ang": 1.82}, "vdW-DF2": {"lattice_longer_by_percent": 2.5, "bond_from_its_O_to_Ti_ang": 1.85}, "RPBE": {"lattice_longer_by_percent": 1.2, "bond_from_its_O_to_Ti_ang": 1.83}}, "orbital_levels_from_the_vacuum_eV": {"about": "An empty level within 1.2 eV of the vacuum is left out.", "r²SCAN+rVV10": {"free_adsorbate": {"highest_filled": -7.38, "lowest_empty": -3.94}}}, "runs_below": "They are those on the slab with its adsorbate, and any that ran out of memory. The references' had like inputs, and are left out with their warnings. The first steps were stopped after six on purpose, which the DFT code can call a failure.", "run_times": ["relaxations with a learned potential, and not DFT (114 atoms): 29 s on one shared H100.", "search for poses with the learned potential PET-MAD-S 1.6.0 and D3 (114 atoms): 955 s on 16 vCPUs (AMD EPYC).", "r²SCAN+rVV10 first steps from several poses in the DFT code, 4 runs (114 atoms): 522 to 2,043 s each on 8 vCPUs (AMD EPYC, Intel Xeon).", "r²SCAN+rVV10 relaxation, 3 runs (114 atoms): 315 to 402 s each on 8 vCPUs (AMD EPYC).", "r²SCAN+rVV10 forces at displaced structures, for vibrations, in the DFT code (114 atoms): 1,033 s on 8 vCPUs (AMD EPYC).", "r²SCAN+rVV10 single point (114 atoms): 837 s on 16 vCPUs (AMD EPYC).", "r²SCAN+rVV10 single point (114 atoms): 417 s on 8 vCPUs (AMD EPYC).", "rev-vdW-DF2 relaxation, 2 runs (114 atoms): 147 to 173 s each on 8 vCPUs (AMD EPYC).", "rev-vdW-DF2 single point, 2 runs (114 atoms): 76 to 152 s each on 8 vCPUs (AMD EPYC).", "vdW-DF2 relaxation, 2 runs (114 atoms): 194 to 195 s each on 8 vCPUs (AMD EPYC, Intel Xeon).", "vdW-DF2 single point, 2 runs (114 atoms): 115 to 198 s each on 8 vCPUs (AMD EPYC, Intel Xeon).", "RPBE relaxation, 2 runs (114 atoms): 105 to 156 s each on 8 vCPUs (AMD EPYC, Intel Xeon).", "RPBE single point, 2 runs (114 atoms): 71 to 74 s each on 8 vCPUs (AMD EPYC)."]}